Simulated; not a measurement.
{"formula": "MgCdTe2", "space_group": "P-4m2", "property": "vacancy", "of": {"defect": "Cd vacancy", "charge": 0}, "method": {"name": "r²SCAN+rVV10 supercell, relaxed in a fixed cell", "program": "dft", "known_error": "In 25 pure metals the vacancy's energy was 0.3 eV from the measured one on average and up to 1.1 eV off, and five vacancies other than O's in compounds with a gap were 0.2 to 1.1 eV too low; no alloy or metallic compound was checked, and of magnetic compounds only two oxides, whose O vacancies were 0.3 and 0.9 eV too high."}, "notes": ["It is in a supercell of 64 atoms that repeats every 13.0 Å.", "In the compound the chemical potential of Cd is at most its element's, and wherever it is lower, the vacancy costs less by as much.", "Only the neutral defect was calculated, though in a crystal with a gap a charged one may cost less.", "The values leave out spin–orbit coupling.", "The remaining notes are on the crystal's structure and ground state.", "The gap in r²SCAN+rVV10 is typically 20 to 30% too narrow, by our tests.", "With spin–orbit coupling a gap in r²SCAN+rVV10 is usually too narrow, so it needn't be nearer the real one than the gap without."], "caution": "Some of these results are doubtful; see the notes after them.", "values": {"formation_energy_with_its_atom_put_in_its_element_eV": 3.29, "element_as": "hcp Cd (space group P6_3/mmc)", "change_of_net_moment_muB": 0.0}, "structure": {"cell": {"a": 4.589, "c": 6.454}, "sites": [["Mg", "1a", 0, 0, 0], ["Cd", "1c", 0.5, 0.5, 0.5], ["Te", "2g", 0, 0.5, 0.2445]], "relaxed_in": "r²SCAN+rVV10", "starting_structure": "a calculated one from the Materials Project"}, "ground_state": {"method": "r²SCAN+rVV10", "program": "dft", "energy_above_hull_meV_per_atom": 3, "magnetic_order": "none"}, "notes_on_the_results": {"notes": ["With no atom moved, it would take 3.56 eV in a run without spin, and perhaps far less with spin.", "Relaxing moves the nearest atoms: 4 Te by 0.21 to 0.66 Å inwards. The only distance that shortens by 0.4 Å or more, to under 3.6 Å, is Te–Te, from 4.59 to 2.82 Å.", "The crystal's gap in r²SCAN+rVV10 is 2.01 eV, and the vacancy leaves 2.0 empty states in it, about 1.5 eV above the valence band. Its filled levels lie up to about 0.2 eV above the valence band.", "A learned potential (PET-OMat) gave DFT its first guess, and found no other low minimum by pushing the atoms around this vacancy. Two further starting structures for DFT had a new bond between two of the vacancy's anions. One of those gave the lowest form. Also relaxed: the same site from its first guess, 0.05 eV higher (its largest move is Te's 0.22 Å); the same site from a starting structure with bonded anions, 0.19 eV higher (its largest move is Te's 0.91 Å and its shortest new contact is Te–Te at 2.81 Å)."]}, "run_times": {"this_property": ["The learned potential PET-OMat, relaxations of a supercell with a vacancy (63 atoms, 1 defect position): 23 s on 16 vCPUs (Intel Xeon).", "r²SCAN+rVV10 relaxation in a fixed cell, 2 runs (63 atoms, 4 k-points, 4 steps): 34 s and 70 s (spin-polarised) on 16 vCPUs (AMD EPYC).", "r²SCAN+rVV10 relaxation in a fixed cell, 2 runs (63 atoms, 4 k-points): 2.7 min (6 steps) and 4.9 min (7 steps) on 4 vCPUs (Intel Xeon 6975P-C).", "r²SCAN+rVV10 single point, 4 runs (63 atoms, spin-polarised): from 42 s (4 k-points) to 96 s (16 k-points) on 16 vCPUs (AMD EPYC), summing to 4.2 min.", "r²SCAN+rVV10 single point, 7 runs: from 4 s (4 atoms, 4×4×4 k-mesh) to 7.0 min (63 atoms, 4 k-points, spin-polarised) on 4 vCPUs, summing to 26 min.", "r²SCAN+rVV10 single point, 2 runs (63 atoms): 20 s (4 k-points) and 75 s (16 k-points) on 16 vCPUs.", "r²SCAN+rVV10 relaxation in a fixed cell (64 atoms, 4 k-points, 6 steps): 51 s on 16 vCPUs (AMD EPYC).", "Together these used 4.6 vCPU-hours.", "Its runs, timed or not, include those on the perfect crystal, but not any shared ones behind its element's energy."]}}